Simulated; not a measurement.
{"formula": "Mg4PdCu2", "space_group": "R-3m", "property": "plasma frequency and Fermi velocity", "method": {"name": "r²SCAN", "program": "The DFT code and BoltzTraP2 26.3.1", "known_error": "In our tests on 28 metals, its plasma frequencies missed the measured ones by 13% in the median and were mostly too high, most of all in the magnets Fe and FeSn, at 1.7 and 2.6 times the measured."}, "notes": ["BoltzTraP2 interpolated the bands from 1248 irreducible k-points. The sums over the Fermi surface are at 300 K, without spin–orbit coupling. The plasma frequency is Drude's, unscreened. All electrons are taken to have one mean free path λ, which isn't calculated. Correlations that make electrons heavier are left out."], "structure": {"cell": {"a": 4.423, "c": 21.338}, "sites": [["Mg", "6c", 0, 0, 0.1283], ["Mg", "6c", 0, 0, 0.3796], ["Pd", "3a", 0, 0, 0], ["Cu", "6c", 0, 0, 0.2559]], "relaxed_in": "r²SCAN", "starting_structure": "a calculated one from the Alexandria database"}, "values": {"plasma_frequency_eV": 6.22, "rms_fermi_velocity_1e5_m_per_s": 8.27, "resistivity_times_mean_free_path_1e-16_ohm_m2": 11.1, "lowest_plasma_frequency_eV": 5.47, "highest_plasma_frequency_eV": 6.57, "resistivity_times_mean_free_path_along_best_axis_1e-16_ohm_m2": 10.4, "resistivity_times_mean_free_path_along_worst_axis_1e-16_ohm_m2": 12.8}, "ground_state": {"method": "r²SCAN", "program": "dft", "energy_above_hull_meV_per_atom": 75, "magnetic_order": "none"}, "notes_on_the_results": {"notes": ["The plasma frequency is 6.57 eV in the ab plane and 5.47 along c, with a root mean square of 6.22. On their own k-mesh, these sums have 0.37 states per eV and atom at the Fermi level.", "The resistivity times λ is 10.4 × 10⁻¹⁶ Ω m² in the ab plane and 12.8 along c, with a harmonic mean of 11.1."]}, "run_times": {"this_property": ["r²SCAN single point with band energies, 2 runs (7 atoms, 392 k-points): 16 s (bands at 88 k-points) and 21 s (bands at 169 k-points) on 4 vCPUs (AMD EPYC).", "r²SCAN single point with band energies, 5 runs (7 atoms, 392 k-points): from 8 s (bands at 512 k-points) to 17 s (bands at 1,248 k-points) on 16 vCPUs (AMD EPYC), summing to 53 s.", "BoltzTraP2, band interpolation and Boltzmann transport, 4 runs (7 atoms, 5 bands): from 16 s (169 irreducible k-points) to 27 s (1,248 irreducible k-points) on 4 vCPUs (AMD EPYC), summing to 81 s.", "Together these used 22 vCPU-minutes."]}}